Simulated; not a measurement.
{"formula": "As2O3", "space_group": "P2_1/c", "property": "relaxed structure and formation energy", "method": {"name": "r²SCAN+rVV10", "program": "dft", "known_error": "On crystals of molecules or chains in our tests, it missed measured formation enthalpies by 0.07 eV per atom and volumes by 3% on average. Its competing phases and elements may have used any of our builds. Put on one zero, their energies agreed within 0.13 meV per atom in nine of ten, but about one magnetic run in fifty ended in another state."}, "notes": ["A learned potential took the relaxation's first steps, and DFT finished it. No distortion of lower symmetry was looked for, except any that an order of spins or orbitals brings, so the crystal may be unstable against one.", "The hull is built from a list of measured and predicted phases of these elements, in the same method. Most of those were relaxed by a learned potential and then loosely by DFT, which in a few left the potential's cell as it was.", "A label such as As1 counts that element's sites, in the structure's order.", "A crystal with this formula and space group has been made, but this one began from another, predicted structure, and needn't have the same arrangement of atoms.", "The formation energy is relative to grey As and O₂ molecules.", "The gap in r²SCAN+rVV10 is typically 20 to 30% too narrow, by our tests."], "values": {"formation_energy_eV_per_atom": -1.197, "energy_above_hull_meV_per_atom": 102, "cohesive_energy_eV_per_atom": 4.13, "band_gap_eV": 3.11, "gap_is_direct": false, "least_direct_gap_eV": 3.34, "density_g_per_cm3": 4.33, "volume_Å3_per_atom": 15.18, "magnetic_order": "none", "dimensions_of_bonding": 1, "is_polar": false, "nearest_neighbours_Å": {"As–O": 1.79}, "neighbours": {"As1": "3 O (1 at 1.81, 1 at 1.83 and 1 at 1.84 Å) [AsO₃ trigonal pyramid]", "As2": "3 O (1 at 1.79, 1 at 1.82 and 1 at 1.84 Å) [AsO₃ trigonal pyramid]", "O1": "2 As at 1.83 and 1.84 Å (97° apart)", "O2": "2 As at 1.79 and 1.81 Å (127° apart)", "O3": "2 As at 1.82 and 1.84 Å (96° apart)"}, "lowest_mixture_of_other_formulas": [{"formula": "As4O7", "space_group": "P2_1/c", "share_of_atoms": 0.943, "formation_energy_eV_per_atom": -1.244, "structure_is_by_analogy": true}, {"formula": "As", "share_of_atoms": 0.057}], "energy_above_that_mixture_meV_per_atom": -24}, "measured": ["Measured: band gap 4.0 eV (monoclinic).", "Measured: cohesive energy 4.1007 eV per atom (claudetite, 0 K).", "Measured: density 4020 kg/m³ (monoclinic (claudetite II)).", "Measured: formation enthalpy -1.357 eV/atom (298.15 K, critical compilation of thermochemical measurements).", "Measured: formation enthalpy -654.8 kJ/mol (claudetite (monoclinic)).", "Measured: formation enthalpy -1309.6 kJ/mol for As4O6 (monoclinic, 298 K).", "Measured: volume 15.30 Å³/atom (diffraction).", "Measured: volume 15.41 Å³/atom (diffraction).", "Measured: volume 16.34 Å³/atom (298 K, diffraction)."], "structure": {"cell": {"a": 7.062, "b": 5.447, "c": 8.791, "beta": 116.1}, "sites": [["As", "4e", 0.0701, 0.2035, 0.1014], ["As", "4e", 0.431, 0.7097, 0.0447], ["O", "4e", 0.0677, 0.086, 0.9057], ["O", "4e", 0.1667, 0.6099, 0.9878], ["O", "4e", 0.4543, 0.5836, 0.8594]], "relaxed_in": "r²SCAN+rVV10", "before_relaxation": {"source": "a calculated one from the Alexandria database", "space_group": "P2_1/c", "cell": {"a": 7.245, "b": 5.677, "c": 9.011, "beta": 113.65}, "sites": [["As", "4e", 0.0585, 0.2029, 0.0941], ["As", "4e", 0.4291, 0.7059, 0.0408], ["O", "4e", 0.0743, 0.0806, 0.9079], ["O", "4e", 0.1704, 0.6127, 0.9943], ["O", "4e", 0.4561, 0.5737, 0.8599]]}}, "notes_on_the_results": {"notes": ["Through its 3 O, each As shares an edge with 1 As, and a corner with 1 As (As–O–As 127°).", "The strongest bonds, judged by their lengths, form chains, and the shortest contact between those is As–O at 2.64 Å.", "The crystal lies 102 meV per atom above another structure of this formula, a measured one (COD 9009693) in space group P2_1/c too, whose strongest bonds, judged by their lengths, form layers. That structure has a formation energy of −1.299 eV per atom and 15.3 Å³ per atom, and is listed with 20 atoms in its primitive cell. On its own mesh of k-points, that structure's gap is 4.2 eV in r²SCAN+rVV10.", "No moments survive from a start with parallel spins.", "The band gap is indirect, from the zone-boundary point k = (0.5, 0, 0) to a point near k = (0, 0.33, 0). The least direct gap lies at a point near k = (0.47, 0.25, 0). Here k is in the reciprocal axes of the conventional cell."]}, "run_times": {"relaxation_and_ground_state": ["The learned potential PET-MAD, first guess at the structure, which DFT may not use (20 atoms): 14 s on 4 vCPUs (AMD EPYC).", "r²SCAN+rVV10 single point (20 atoms, 36 k-points, spin-polarised): 10 s on 16 vCPUs (Intel Xeon).", "r²SCAN+rVV10 relaxation, 2 runs (20 atoms): 10 s (144 k-points, 2 steps) and 14 s (36 k-points, 9 steps) on 16 vCPUs (AMD EPYC).", "r²SCAN+rVV10 single point with band energies, 3 runs (20 atoms, 36 k-points): from 9 s (bands at 53 k-points) to 11 s (bands at 100 k-points) on 16 vCPUs, summing to 30 s.", "Together these used 18 vCPU-minutes."]}}